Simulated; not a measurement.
{"formula": "Tl2Ba2O5", "space_group": "Pnma", "property": "band gap under pressure", "method": {"name": "r²SCAN, from cells of slightly less and more volume with the shape and atoms relaxed, at 0 K", "program": "dft", "known_error": "In our tests of r²SCAN on nine mostly stiff crystals without moments, the gap's dE/d ln V was on average 1.0 eV from the measured one and its dE/dP 7 meV per GPa, though a soft crystal's error per GPa can be many times that."}, "notes": ["The slopes leave out spin–orbit coupling, which can change them."], "values": {"gap_slope_with_pressure_meV_per_GPa": -72.9, "gap_slope_with_log_volume_eV": 5.75, "least_direct_gap_slope_with_log_volume_eV": 5.75, "hydrostatic_bulk_modulus_GPa": 78.8}, "structure": {"cell": {"a": 6.072, "b": 17.265, "c": 6.307}, "sites": [["Tl", "4a", 0, 0, 0], ["Tl", "4c", 0.0249, 0.25, 0.0521], ["Ba", "8d", 0.0056, 0.1108, 0.5161], ["O", "4c", 0.3878, 0.25, 0.1198], ["O", "8d", 0.038, 0.6382, 0.0675], ["O", "8d", 0.2576, 0.5129, 0.729]], "relaxed_in": "r²SCAN", "starting_structure": "a measured one from the Crystallography Open Database"}, "ground_state": {"method": "r²SCAN", "program": "dft", "energy_above_hull_meV_per_atom": 0, "band_gap_eV": 0.77, "band_gap_with_spin_orbit_eV": 0.77, "magnetic_order": "none"}, "notes_on_the_results": {"notes": ["With 2% less and more volume (steps of 0.02 in ln V), and the shape and atoms relaxed, the pressure changes by +1.67 and −1.48 GPa, which is a bulk modulus of 78.8 GPa. Each 1% of volume changes a by 0.35%, b by 0.24% and c by 0.42%.", "The r²SCAN gap changes by −114 meV when squeezed and by +116 meV when stretched, so dE/d ln V is 5.75 eV and dE/dP is −72.9 meV per GPa.", "The gap stays direct, so the least direct gap has nearly the same slope.", "The remaining notes are on the crystal's structure and ground state.", "At its size, the gap in r²SCAN is typically 20 to 40% too narrow, by our tests, and can be under half the real one."]}, "run_times": {"this_property": ["r²SCAN relaxation in a fixed cell, 6 runs (36 atoms, 60 k-points): from 23 s (2 steps) to 50 s (5 steps) on 16 vCPUs, summing to 3.4 min.", "r²SCAN single point with band energies, 3 runs (36 atoms, 40 k-points, bands at 26 k-points): 17 to 18 s each on 16 vCPUs (AMD EPYC), summing to 53 s.", "Together these used 69 vCPU-minutes."]}}